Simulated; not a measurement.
{"formula": "Sr6Pd5O15", "space_group": "C2", "property": "point defect", "of": {"defect": "F on O's site", "site": ["O", "4c", 0.1395, 0.8477, 0.8505]}, "method": {"name": "HSE06 supercell at one k-point, with the atoms held where r²SCAN left them after a search in PBEsol, and corrected for its size", "program": "VASP 6.6.1, with our DFT code for the band gap and the permittivities, and pydefect 0.10.1 for the correction"}, "notes": ["In such a compound of Pd, HSE06's gap may be too wide as well as too narrow, and the levels' depths err with it.", "The remaining notes are on the crystal's structure and ground state.", "In our tests on compounds of Rh, Ir, Pd, Pt or Au with oxygen or a halogen, the gap in r²SCAN was typically 30 to 50% narrower than HSE06's, which may itself be too wide."], "caution": "Some of these results are doubtful; see the notes after them.", "values": {"host_band_gap_eV": 2.55, "stable_charges": [1, 0, -1], "transition_levels": [{"charges": "+1/0", "above_valence_band_eV": 1.12, "below_conduction_band_eV": 1.43}, {"charges": "0/-1", "above_valence_band_eV": 1.53, "below_conduction_band_eV": 1.02}]}, "structure": {"cell": {"a": 10.645, "b": 9.627, "c": 7.097, "beta": 98.26}, "sites": [["Sr", "2a", 0, 0, 0], ["Sr", "2b", 0, 0.8209, 0.5], ["Sr", "4c", 0.1719, 0.3314, 0.8392], ["Sr", "4c", 0.1874, 0.4801, 0.3458], ["Pd", "2a", 0, 0.5992, 0], ["Pd", "4c", 0.0963, 0.1616, 0.403], ["Pd", "4c", 0.2065, 0.6687, 0.7898], ["O", "2b", 0, 0.3206, 0.5], ["O", "4c", 0.0328, 0.5903, 0.7254], ["O", "4c", 0.0791, 0.0869, 0.6609], ["O", "4c", 0.1119, 0.2435, 0.1483], ["O", "4c", 0.1395, 0.8477, 0.8505], ["O", "4c", 0.1875, 0.9988, 0.3027], ["O", "4c", 0.1918, 0.5991, 0.0462], ["O", "4c", 0.2275, 0.7345, 0.5205]], "relaxed_in": "r²SCAN", "starting_structure": "a guess, made by putting other elements into another crystal's structure, and relaxing or resizing it with learned potentials"}, "ground_state": {"method": "r²SCAN", "program": "our DFT code", "energy_above_hull_meV_per_atom": 10, "magnetic_order": "none"}, "notes_on_the_results": {"notes": ["Charges from +1 to −1 were calculated, in a supercell of 52 atoms whose images lie 9.5 Å apart. There, at one mean-value k-point, away from Γ, VASP relaxed 13 defect structures with PBEsol, and then, with r²SCAN, the best at each charge that the defect held. A relaxation stops, often at its first step in the second functional, once it is predicted to gain under 4 meV more in the first or 8 meV in the second, and that gain is counted. One that runs out of steps may have up to 50 meV left. The size correction (after Kumagai and Oba) uses a static permittivity of 15 to 20 by axis. Of three sites it is on the one that is lowest at a charge of +1, by 1.31 and 1.33 eV in PBEsol. Its other charges were started only there, and on another site its levels may differ. Of the eight sites that O has, only three were calculated.", "VASP then ran HSE06 on three of the defect's structures and on the perfect cell, with the atoms held. Those are the states that were stable in r²SCAN or might become so, and the hybrid hasn't tested any other charge. The valence-band top is the perfect cell's highest level, moved by r²SCAN's step from its k-point to the true top, and the gap of 2.5 eV is HSE06's by our DFT code.", "As the Fermi level rises through the gap, the defect's charge goes from +1 to 0, then −1. (+1/0) lies 1.12 eV above the valence-band top and 1.43 eV below the conduction-band bottom. (0/−1) lies 1.53 eV above the valence-band top and 1.02 eV below the conduction-band bottom.", "Counting from the valence-band top, the study from r²SCAN's energies, in the same gap, has (+1/0) at 1.31 eV; (0/−1) at 1.65 eV.", "At a charge of +1, it has 1 Pd at 2.02 Å and 1 Sr at 2.44 Å, where O had 1 Pd at 1.94 Å and 1 Sr at 2.44 Å. At a charge of 0, with one unpaired electron and 63% of the atoms' spin on one Pd, it has 1 Pd at 2.25 Å, 2 Sr at 2.36 to 2.51 Å and 1 O at 2.73 Å, where O had 1 Pd at 1.94 Å, 1 Sr at 2.44 Å and 1 O at 2.70 Å, and lies 0.4 Å off the site. At a charge of −1, it has 3 Sr at 2.36 to 2.57 Å, 3 O at 2.52 to 2.82 Å and 1 Pd at 2.69 Å, where O had 1 Pd at 1.94 Å, 1 Sr at 2.44 Å and 1 O at 2.82 Å (of which 1 Pd is now 3.06 Å away), and lies 2.1 Å off the site.", "At a charge of −1 it has moved so far that it is really an interstitial beside a vacancy. Only the nearest neighbours are listed, so longer bonds may be left out."], "on_the_method": {"known_error": "Twenty donors' levels were 0.13 eV from measured ones on average, but the eight deeper than 0.1 eV were 0.3 off and the worst 1.2."}}, "run_times": {"this_property": ["Our DFT code, r²SCAN single point (26 atoms, 30 k-points): 36 s on 4 vCPUs (Intel Xeon).", "Our DFT code, HSE06 single point with band energies (26 atoms, 50 k-points, bands at 1 k-point): 5.1 min on 16 vCPUs (Intel Xeon).", "Our DFT code, r²SCAN single point with band energies (26 atoms, 54 k-points, bands at 4 k-points): 18 s on 16 vCPUs (Intel Xeon).", "Our DFT code, r²SCAN DFPT Γ-point phonons, permittivity and Born charges with their ground state (26 atoms, 75 k-points, further k-points of its own for the field's response): 4.2 min on 16 vCPUs (Intel Xeon).", "pydefect, finite-size charge corrections, 14 runs: 2 to 4 s each on 4 vCPUs (Intel Xeon), summing to 40 s.", "Its runs, timed or not, include those on the perfect crystal, and the semilocal search for the defect's structures."]}}